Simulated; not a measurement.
{"material": "amorphous SmTaO₄ on GaN", "family": "amorphous insulators on GaN and silicon carbide", "design": {"channel": "GaN", "host": "Ta", "guest": "Sm", "share": 0.5, "nitrogen": 0}, "what": "one periodic stack of amorphous SmTaO₄ and GaN(0001), with two interfaces", "formula": "Ga120Sm17Ta17H18N120O77", "method": "Quenched from the melt with the learned potential PET-MAD, and partly relaxed in r²SCAN (our DFT code) with the channel's inner planes held. The barriers use this stack's line-up, HSE06 edges for the channel, and dielectric-dependent PBE0 edges for the vibrating glass. The channel is two mirrored halves, whose backs are capped with hydrogen and face each other across a gap.", "check_against_measurements": {"summary": "Barriers for holes were compared with 18 photoemission values from three groups, mostly of simple oxides on GaN. A change of insulator within one group's values was 0.63 eV off, against 1.03 eV for predicting no change, but among the metal oxides alone it was hardly better than predicting no change. Barriers for electrons failed the same check (1.6 eV off, no better than no change), and oxynitrides, the interface's own dipole and the other properties are unchecked.", "properties": {"barrier for holes": {"bar": "missed, with an error in a change of 0.63 eV, where 0.5 was allowed and predicting no change gives 1.03", "least_change_taken_as_resolved": "0.65 eV"}}, "failed": {"barrier for electrons": "an error in a change of 1.63 eV, against a bar of 0.50 and 1.60 for predicting no change"}}, "caveats": ["The learned potential treated Sm as Y. DFT has Sm with its 4f shell in the core, so the edges leave out any 4f levels.", "The hybrid's gaps of these glasses can miss those of real films by about 2 eV either way. Silica's is 9.9 eV against a measured 8.9 (Afanas'ev and Stesmans, 2000), and MgO's barriers on GaN are 2.3 eV for holes and 0.1 for electrons, against a measured 1.2 and 2.8 (Supardan and colleagues, 2019)."], "caution": "Some of these results are doubtful; see the notes after them.", "against_photoemission": "This very pair wasn't compared. In the check's Ta₂O₅ on GaN, the insulator's conduction edge over the channel's valence edge is 0.78 eV above one group's measured value, and the barrier for holes is 0.44 eV above one group's measured value. This design may miss by another amount.", "quench_ps": 13.8, "barriers_ev": {"electrons": 1.466, "holes": 1.133}, "r2scan_gap_at_one_k_point_ev": 2.345, "largest_force_left_ev_angstrom": 0.041, "structure_from_learned_potential": {"lattice_angstrom": [[9.567, 5.524, 0.0], [-9.567, 5.524, 0.0], [0.0, 0.0, 44.981]], "sites_fractional": [["Ga", 0.0039, 0.5021, 0.6245], ["Ga", 0.1662, 0.8335, 0.6256], ["Ga", 0.999, 0.0022, 0.6264], ["Ga", 0.1653, 0.3325, 0.6253], ["Ga", 0.3328, 0.6704, 0.6251], ["Ga", 0.3296, 0.1629, 0.6225], ["Ga", 0.5006, 0.5029, 0.6213], ["Ga", 0.6651, 0.832, 0.6232], ["Ga", 0.5001, 0.0059, 0.6232], ["Ga", 0.6669, 0.3381, 0.6193], ["Ga", 0.8357, 0.6672, 0.6222], ["Ga", 0.8295, 0.1702, 0.6246], ["N", 0.1672, 0.6695, 0.6096], ["N", 0.3304, 0.9969, 0.6093], ["N", 0.1627, 0.1659, 0.6098], ["N", 0.3313, 0.5024, 0.6104], ["N", 0.5001, 0.8367, 0.61], ["N", 0.4951, 0.3334, 0.6083], ["N", 0.6687, 0.6678, 0.6083], ["N", 0.8322, 0.0023, 0.6112], ["N", 0.6657, 0.1684, 0.608], ["N", 0.8398, 0.5041, 0.6086], ["N", 0.0019, 0.8375, 0.6108], ["N", 0.9999, 0.3335, 0.6103], ["Ga", 0.1668, 0.6674, 0.5665], ["Ga", 0.3327, 0.9989, 0.566], ["Ga", 0.1654, 0.1665, 0.5665], ["Ga", 0.3321, 0.5003, 0.5665], ["Ga", 0.4997, 0.8335, 0.5664], ["Ga", 0.4986, 0.333, 0.5652], ["Ga", 0.6671, 0.6671, 0.5654], ["Ga", 0.8338, 0.0007, 0.567], ["Ga", 0.6668, 0.1659, 0.5653], ["Ga", 0.8355, 0.5011, 0.5655], ["Ga", 0.0013, 0.8349, 0.5668], ["Ga", 0.0001, 0.3334, 0.5667], ["N", 0.0, 0.5, 0.5518], ["N", 0.1667, 0.8333, 0.5518], ["N", 0.0, 0.0, 0.5518], ["N", 0.1667, 0.3333, 0.5518], ["N", 0.3333, 0.6667, 0.5518], ["N", 0.3333, 0.1667, 0.5518], ["N", 0.5, 0.5, 0.5518], ["N", 0.6667, 0.8333, 0.5518], ["N", 0.5, 0.0, 0.5518], ["N", 0.6667, 0.3333, 0.5518], ["N", 0.8333, 0.6667, 0.5518], ["N", 0.8333, 0.1667, 0.5518], ["Ga", 0.0, 0.5, 0.5083], ["Ga", 0.1667, 0.8333, 0.5083], ["Ga", 0.0, 0.0, 0.5083], ["Ga", 0.1667, 0.3333, 0.5083], ["Ga", 0.3333, 0.6667, 0.5083], ["Ga", 0.3333, 0.1667, 0.5083], ["Ga", 0.5, 0.5, 0.5083], ["Ga", 0.6667, 0.8333, 0.5083], ["Ga", 0.5, 0.0, 0.5083], ["Ga", 0.6667, 0.3333, 0.5083], ["Ga", 0.8333, 0.6667, 0.5083], ["Ga", 0.8333, 0.1667, 0.5083], ["N", 0.1667, 0.6667, 0.4941], ["N", 0.3333, 1.0, 0.4941], ["N", 0.1667, 0.1667, 0.4941], ["N", 0.3333, 0.5, 0.4941], ["N", 0.5, 0.8333, 0.4941], ["N", 0.5, 0.3333, 0.4941], ["N", 0.6667, 0.6667, 0.4941], ["N", 0.8333, 1.0, 0.4941], ["N", 0.6667, 0.1667, 0.4941], ["N", 0.8333, 0.5, 0.4941], ["N", 0.0, 0.8333, 0.4941], ["N", 1.0, 0.3333, 0.4941], ["Ga", 0.1667, 0.6667, 0.4505], ["Ga", 0.3333, 1.0, 0.4505], ["Ga", 0.1667, 0.1667, 0.4505], ["Ga", 0.3333, 0.5, 0.4505], ["Ga", 0.5, 0.8333, 0.4505], ["Ga", 0.5, 0.3333, 0.4505], ["Ga", 0.6667, 0.6667, 0.4505], ["Ga", 0.8333, 1.0, 0.4505], ["Ga", 0.6667, 0.1667, 0.4505], ["Ga", 0.8333, 0.5, 0.4505], ["Ga", 0.0, 0.8333, 0.4505], ["Ga", 1.0, 0.3333, 0.4505], ["N", 0.0, 0.5, 0.4363], ["N", 0.1667, 0.8333, 0.4363], ["N", 0.0, 0.0, 0.4363], ["N", 0.1667, 0.3333, 0.4363], ["N", 0.3333, 0.6667, 0.4363], ["N", 0.3333, 0.1667, 0.4363], ["N", 0.5, 0.5, 0.4363], ["N", 0.6667, 0.8333, 0.4363], ["N", 0.5, 0.0, 0.4363], ["N", 0.6667, 0.3333, 0.4363], ["N", 0.8333, 0.6667, 0.4363], ["N", 0.8333, 0.1667, 0.4363], ["Ga", 0.0, 0.5, 0.3928], ["Ga", 0.1667, 0.8333, 0.3928], ["Ga", 0.0, 0.0, 0.3928], ["Ga", 0.1667, 0.3333, 0.3928], ["Ga", 0.3333, 0.6667, 0.3928], ["Ga", 0.3333, 0.1667, 0.3928], ["Ga", 0.5, 0.5, 0.3928], ["Ga", 0.6667, 0.8333, 0.3928], ["Ga", 0.5, 0.0, 0.3928], ["Ga", 0.6667, 0.3333, 0.3928], ["Ga", 0.8333, 0.6667, 0.3928], ["Ga", 0.8333, 0.1667, 0.3928], ["N", 0.1667, 0.6667, 0.3786], ["N", 0.3333, 1.0, 0.3786], ["N", 0.1667, 0.1667, 0.3786], ["N", 0.3333, 0.5, 0.3786], ["N", 0.5, 0.8333, 0.3786], ["N", 0.5, 0.3333, 0.3786], ["N", 0.6667, 0.6667, 0.3786], ["N", 0.8333, 1.0, 0.3786], ["N", 0.6667, 0.1667, 0.3786], ["N", 0.8333, 0.5, 0.3786], ["N", 0.0, 0.8333, 0.3786], ["N", 1.0, 0.3333, 0.3786], ["H", 0.3333, 1.0, 0.3559], ["H", 0.1667, 0.1667, 0.3559], ["H", 0.3333, 0.5, 0.3559], ["H", 0.5, 0.8333, 0.3559], ["H", 0.6667, 0.6667, 0.3559], ["H", 0.6667, 0.1667, 0.3559], ["H", 0.8333, 0.5, 0.3559], ["H", 0.0, 0.8333, 0.3559], ["H", 1.0, 0.3333, 0.3559], ["Ga", 0.9961, 0.4962, 0.001], ["Ga", 0.1656, 0.8349, 0.0015], ["Ga", 0.9999, 0.9995, 0.9994], ["Ga", 0.1708, 0.3336, 0.9978], ["Ga", 0.3308, 0.6647, 0.0019], ["Ga", 0.3346, 0.1646, 0.9999], ["Ga", 0.4991, 0.4961, 0.0004], ["Ga", 0.6668, 0.8297, 0.0002], ["Ga", 0.5016, 0.9937, 0.9987], ["Ga", 0.6636, 0.3282, 0.0025], ["Ga", 0.833, 0.6621, 0.9996], ["Ga", 0.8373, 0.1653, 0.9991], ["N", 0.1614, 0.6653, 0.0146], ["N", 0.3364, 0.9991, 0.0139], ["N", 0.1674, 0.1655, 0.0135], ["N", 0.3327, 0.4975, 0.0143], ["N", 0.5007, 0.8299, 0.015], ["N", 0.4978, 0.3292, 0.015], ["N", 0.6663, 0.6616, 0.014], ["N", 0.8338, 0.9982, 0.0141], ["N", 0.6688, 0.1624, 0.0137], ["N", 0.8308, 0.4962, 0.0152], ["N", 0.9969, 0.832, 0.0142], ["N", 0.0043, 0.3335, 0.0135], ["Ga", 0.1658, 0.6665, 0.058], ["Ga", 0.3345, 0.0004, 0.0575], ["Ga", 0.1668, 0.1668, 0.0572], ["Ga", 0.3329, 0.4991, 0.0576], ["Ga", 0.5005, 0.8334, 0.0578], ["Ga", 0.4994, 0.3328, 0.0581], ["Ga", 0.6666, 0.6659, 0.0574], ["Ga", 0.8335, 0.9998, 0.0574], ["Ga", 0.6671, 0.1653, 0.0574], ["Ga", 0.8333, 0.5001, 0.0582], ["Ga", 0.9992, 0.8333, 0.0576], ["Ga", 0.001, 0.3331, 0.0573], ["N", 0.0, 0.5, 0.072], ["N", 0.1667, 0.8333, 0.072], ["N", 0.0, 0.0, 0.072], ["N", 0.1667, 0.3333, 0.072], ["N", 0.3333, 0.6667, 0.072], ["N", 0.3333, 0.1667, 0.072], ["N", 0.5, 0.5, 0.072], ["N", 0.6667, 0.8333, 0.072], ["N", 0.5, 0.0, 0.072], ["N", 0.6667, 0.3333, 0.072], ["N", 0.8333, 0.6667, 0.072], ["N", 0.8333, 0.1667, 0.072], ["Ga", 0.0, 0.5, 0.1155], ["Ga", 0.1667, 0.8333, 0.1155], ["Ga", 0.0, 0.0, 0.1155], ["Ga", 0.1667, 0.3333, 0.1155], ["Ga", 0.3333, 0.6667, 0.1155], ["Ga", 0.3333, 0.1667, 0.1155], ["Ga", 0.5, 0.5, 0.1155], ["Ga", 0.6667, 0.8333, 0.1155], ["Ga", 0.5, 0.0, 0.1155], ["Ga", 0.6667, 0.3333, 0.1155], ["Ga", 0.8333, 0.6667, 0.1155], ["Ga", 0.8333, 0.1667, 0.1155], ["N", 0.1667, 0.6667, 0.1297], ["N", 0.3333, 1.0, 0.1297], ["N", 0.1667, 0.1667, 0.1297], ["N", 0.3333, 0.5, 0.1297], ["N", 0.5, 0.8333, 0.1297], ["N", 0.5, 0.3333, 0.1297], ["N", 0.6667, 0.6667, 0.1297], ["N", 0.8333, 1.0, 0.1297], ["N", 0.6667, 0.1667, 0.1297], ["N", 0.8333, 0.5, 0.1297], ["N", 0.0, 0.8333, 0.1297], ["N", 1.0, 0.3333, 0.1297], ["Ga", 0.1667, 0.6667, 0.1732], ["Ga", 0.3333, 1.0, 0.1732], ["Ga", 0.1667, 0.1667, 0.1732], ["Ga", 0.3333, 0.5, 0.1732], ["Ga", 0.5, 0.8333, 0.1732], ["Ga", 0.5, 0.3333, 0.1732], ["Ga", 0.6667, 0.6667, 0.1732], ["Ga", 0.8333, 1.0, 0.1732], ["Ga", 0.6667, 0.1667, 0.1732], ["Ga", 0.8333, 0.5, 0.1732], ["Ga", 0.0, 0.8333, 0.1732], ["Ga", 1.0, 0.3333, 0.1732], ["N", 0.0, 0.5, 0.1874], ["N", 0.1667, 0.8333, 0.1874], ["N", 0.0, 0.0, 0.1874], ["N", 0.1667, 0.3333, 0.1874], ["N", 0.3333, 0.6667, 0.1874], ["N", 0.3333, 0.1667, 0.1874], ["N", 0.5, 0.5, 0.1874], ["N", 0.6667, 0.8333, 0.1874], ["N", 0.5, 0.0, 0.1874], ["N", 0.6667, 0.3333, 0.1874], ["N", 0.8333, 0.6667, 0.1874], ["N", 0.8333, 0.1667, 0.1874], ["Ga", 0.0, 0.5, 0.231], ["Ga", 0.1667, 0.8333, 0.231], ["Ga", 0.0, 0.0, 0.231], ["Ga", 0.1667, 0.3333, 0.231], ["Ga", 0.3333, 0.6667, 0.231], ["Ga", 0.3333, 0.1667, 0.231], ["Ga", 0.5, 0.5, 0.231], ["Ga", 0.6667, 0.8333, 0.231], ["Ga", 0.5, 0.0, 0.231], ["Ga", 0.6667, 0.3333, 0.231], ["Ga", 0.8333, 0.6667, 0.231], ["Ga", 0.8333, 0.1667, 0.231], ["N", 0.1667, 0.6667, 0.2452], ["N", 0.3333, 1.0, 0.2452], ["N", 0.1667, 0.1667, 0.2452], ["N", 0.3333, 0.5, 0.2452], ["N", 0.5, 0.8333, 0.2452], ["N", 0.5, 0.3333, 0.2452], ["N", 0.6667, 0.6667, 0.2452], ["N", 0.8333, 1.0, 0.2452], ["N", 0.6667, 0.1667, 0.2452], ["N", 0.8333, 0.5, 0.2452], ["N", 0.0, 0.8333, 0.2452], ["N", 1.0, 0.3333, 0.2452], ["H", 0.3333, 1.0, 0.2679], ["H", 0.1667, 0.1667, 0.2679], ["H", 0.3333, 0.5, 0.2679], ["H", 0.5, 0.8333, 0.2679], ["H", 0.6667, 0.6667, 0.2679], ["H", 0.6667, 0.1667, 0.2679], ["H", 0.8333, 0.5, 0.2679], ["H", 0.0, 0.8333, 0.2679], ["H", 1.0, 0.3333, 0.2679], ["O", 0.3354, 0.1598, 0.9577], ["O", 0.3922, 0.4741, 0.9009], ["O", 0.8167, 0.6999, 0.8715], ["Sm", 0.5196, 0.8583, 0.693], ["Ta", 0.6774, 0.6524, 0.685], ["Ta", 0.1712, 0.6792, 0.6918], ["O", 0.4203, 0.2984, 0.8046], ["O", 0.334, 0.9433, 0.8415], ["Sm", 0.4702, 0.6033, 0.8148], ["Sm", 0.8179, 0.245, 0.8688], ["Ta", 0.6682, 0.226, 0.6865], ["O", 0.6475, 0.5448, 0.7189], ["O", 0.6621, 0.3283, 0.9611], ["O", 0.0297, 0.7688, 0.8361], ["O", 0.3326, 0.6993, 0.6658], ["O", 0.7599, 0.3077, 0.9111], ["O", 0.5508, 0.4962, 0.8493], ["O", 0.0443, 0.5186, 0.6652], ["O", 0.6835, 0.519, 0.9145], ["Ta", 0.9027, 0.5057, 0.7555], ["Ta", 0.4854, 0.9358, 0.8577], ["O", 0.2419, 0.1648, 0.8529], ["O", 0.6714, 0.353, 0.6592], ["Sm", 0.7284, 0.7355, 0.7571], ["Sm", 0.2051, 0.7394, 0.8146], ["Sm", 0.0166, 0.3437, 0.6958], ["O", 0.8151, 0.1977, 0.665], ["O", 0.4589, 0.2758, 0.9054], ["O", 0.7208, 0.344, 0.7629], ["O", 0.0083, 0.0021, 0.9575], ["O", 0.6269, 0.7475, 0.9002], ["O", 0.2898, 0.6664, 0.9033], ["Ta", 0.0048, 0.1835, 0.9298], ["Ta", 0.8064, 0.4657, 0.9367], ["Sm", 0.1528, 0.6722, 0.9345], ["O", 0.1697, 0.3241, 0.6665], ["O", 0.3537, 0.1067, 0.7531], ["O", 0.7399, 0.9567, 0.7682], ["Ta", 0.007, 0.3483, 0.7981], ["O", 0.1846, 0.3194, 0.956], ["Sm", 0.0505, 0.9537, 0.857], ["O", 0.6714, 0.8179, 0.9598], ["O", 0.8372, 0.6466, 0.9585], ["O", 0.5114, 0.7009, 0.7252], ["O", 0.1715, 0.8267, 0.7736], ["O", 0.5129, 0.0347, 0.6645], ["O", 0.2849, 0.4226, 0.835], ["Ta", 0.9673, 0.9894, 0.709], ["O", 0.1635, 0.8198, 0.6677], ["O", 0.0095, 0.5289, 0.7936], ["O", 0.0093, 0.3417, 0.8401], ["Ta", 0.242, 0.2474, 0.8157], ["O", 0.7871, 0.8219, 0.7104], ["O", 0.9713, 0.4942, 0.9591], ["O", 0.218, 0.5343, 0.7158], ["O", 0.1601, 0.8527, 0.9599], ["O", 0.315, 0.146, 0.6627], ["O", 0.3126, 0.9883, 0.9097], ["O", 0.6706, 0.0013, 0.8399], ["Sm", 0.4899, 0.7878, 0.9322], ["O", 0.1563, 0.0547, 0.7996], ["O", 0.8304, 0.185, 0.7985], ["O", 0.6056, 0.0627, 0.7164], ["O", 0.6937, 0.7775, 0.8103], ["Ta", 0.1818, 0.999, 0.9322], ["Sm", 0.2056, 0.4849, 0.8748], ["O", 0.8855, 0.031, 0.9063], ["O", 0.9669, 0.9171, 0.7518], ["O", 0.6427, 0.7968, 0.6639], ["Ta", 0.3578, 0.5532, 0.7445], ["Ta", 0.7751, 0.9722, 0.8101], ["O", 0.4733, 0.4591, 0.9601], ["O", 0.3371, 0.3753, 0.7334], ["O", 0.1579, 0.0358, 0.7166], ["O", 0.0225, 0.6102, 0.722], ["Sm", 0.8301, 0.8255, 0.9302], ["O", 0.9361, 0.134, 0.7187], ["O", 0.0261, 0.3217, 0.9019], ["O", 0.8207, 0.6599, 0.6635], ["O", 0.3078, 0.6037, 0.7811], ["O", 0.5154, 0.2506, 0.7067], ["O", 0.4152, 0.7531, 0.8388], ["O", 0.816, 0.3365, 0.7121], ["O", 0.5106, 0.9821, 0.9583], ["Sm", 0.7694, 0.1601, 0.7493], ["O", 0.8824, 0.1783, 0.9591], ["O", 0.5823, 0.1505, 0.8634], ["O", 0.5276, 0.9461, 0.8981], ["O", 0.3186, 0.8258, 0.7141], ["Sm", 0.3437, 0.0293, 0.6997], ["O", 0.1771, 0.1684, 0.9148], ["Ta", 0.6281, 0.5938, 0.8846], ["Sm", 0.4763, 0.2627, 0.8564], ["Sm", 0.5357, 0.1343, 0.925], ["O", 0.1334, 0.2884, 0.7874], ["O", 0.9565, 0.59, 0.9052], ["Sm", 0.354, 0.3278, 0.6866], ["O", 0.0365, 0.8868, 0.9048], ["O", 0.1058, 0.6015, 0.8551], ["O", 0.5112, 0.5125, 0.6633], ["O", 0.5165, 0.5503, 0.7712], ["O", 0.983, 0.9957, 0.6677], ["O", 0.942, 0.0323, 0.8296], ["O", 0.3118, 0.6682, 0.9621], ["Sm", 0.5179, 0.3415, 0.7534], ["Ta", 0.1638, 0.9806, 0.7628], ["O", 0.9753, 0.3575, 0.7542], ["Ta", 0.9409, 0.6086, 0.8628], ["Ta", 0.3581, 0.3397, 0.9306], ["O", 0.8044, 0.4319, 0.852], ["O", 0.8422, 0.6248, 0.7671]]}, "structure_after_r2scan": {"lattice_angstrom": [[9.567, 5.524, 0.0], [-9.567, 5.524, 0.0], [0.0, 0.0, 44.981]], "sites_fractional": [["Ga", 0.0017, 0.5007, 0.6244], ["Ga", 0.1634, 0.8323, 0.6254], ["Ga", 0.9953, 0.0007, 0.626], ["Ga", 0.1625, 0.3312, 0.6256], ["Ga", 0.3299, 0.6691, 0.625], ["Ga", 0.3266, 0.163, 0.6231], ["Ga", 0.497, 0.5017, 0.6189], ["Ga", 0.6619, 0.8308, 0.6219], ["Ga", 0.4973, 0.0055, 0.6235], ["Ga", 0.6627, 0.3368, 0.6197], ["Ga", 0.834, 0.666, 0.6221], ["Ga", 0.826, 0.1704, 0.6252], ["N", 0.1647, 0.6687, 0.6095], ["N", 0.3277, 0.9969, 0.6095], ["N", 0.1596, 0.1647, 0.6098], ["N", 0.3271, 0.5015, 0.6097], ["N", 0.4965, 0.836, 0.6099], ["N", 0.4921, 0.3316, 0.6077], ["N", 0.6682, 0.6676, 0.6076], ["N", 0.8292, 0.0028, 0.611], ["N", 0.6631, 0.1683, 0.6082], ["N", 0.8364, 0.5017, 0.6089], ["N", 0.9994, 0.8364, 0.6106], ["N", 0.9968, 0.332, 0.6104], ["Ga", 0.1666, 0.6673, 0.5665], ["Ga", 0.3324, 0.9991, 0.5663], ["Ga", 0.1653, 0.1665, 0.5666], ["Ga", 0.3308, 0.5001, 0.5662], ["Ga", 0.4988, 0.8336, 0.5664], ["Ga", 0.4982, 0.3322, 0.565], ["Ga", 0.6676, 0.6673, 0.5649], ["Ga", 0.8337, 0.0013, 0.5669], ["Ga", 0.6665, 0.166, 0.5656], ["Ga", 0.835, 0.5007, 0.5657], ["Ga", 0.001, 0.8348, 0.5667], ["Ga", 0.9997, 0.333, 0.5668], ["N", 0.0, 0.5, 0.5518], ["N", 0.1667, 0.8333, 0.5518], ["N", 0.0, 0.0, 0.5518], ["N", 0.1667, 0.3333, 0.5518], ["N", 0.3333, 0.6667, 0.5518], ["N", 0.3333, 0.1667, 0.5518], ["N", 0.5, 0.5, 0.5518], ["N", 0.6667, 0.8333, 0.5518], ["N", 0.5, 0.0, 0.5518], ["N", 0.6667, 0.3333, 0.5518], ["N", 0.8333, 0.6667, 0.5518], ["N", 0.8333, 0.1667, 0.5518], ["Ga", 0.0, 0.5, 0.5083], ["Ga", 0.1667, 0.8333, 0.5083], ["Ga", 0.0, 0.0, 0.5083], ["Ga", 0.1667, 0.3333, 0.5083], ["Ga", 0.3333, 0.6667, 0.5083], ["Ga", 0.3333, 0.1667, 0.5083], ["Ga", 0.5, 0.5, 0.5083], ["Ga", 0.6667, 0.8333, 0.5083], ["Ga", 0.5, 0.0, 0.5083], ["Ga", 0.6667, 0.3333, 0.5083], ["Ga", 0.8333, 0.6667, 0.5083], ["Ga", 0.8333, 0.1667, 0.5083], ["N", 0.1667, 0.6667, 0.4941], ["N", 0.3333, 1.0, 0.4941], ["N", 0.1667, 0.1667, 0.4941], ["N", 0.3333, 0.5, 0.4941], ["N", 0.5, 0.8333, 0.4941], ["N", 0.5, 0.3333, 0.4941], ["N", 0.6667, 0.6667, 0.4941], ["N", 0.8333, 1.0, 0.4941], ["N", 0.6667, 0.1667, 0.4941], ["N", 0.8333, 0.5, 0.4941], ["N", 0.0, 0.8333, 0.4941], ["N", 1.0, 0.3333, 0.4941], ["Ga", 0.1667, 0.6667, 0.4505], ["Ga", 0.3333, 1.0, 0.4505], ["Ga", 0.1667, 0.1667, 0.4505], ["Ga", 0.3333, 0.5, 0.4505], ["Ga", 0.5, 0.8333, 0.4505], ["Ga", 0.5, 0.3333, 0.4505], ["Ga", 0.6667, 0.6667, 0.4505], ["Ga", 0.8333, 1.0, 0.4505], ["Ga", 0.6667, 0.1667, 0.4505], ["Ga", 0.8333, 0.5, 0.4505], ["Ga", 0.0, 0.8333, 0.4505], ["Ga", 1.0, 0.3333, 0.4505], ["N", 0.0, 0.5, 0.4363], ["N", 0.1667, 0.8333, 0.4363], ["N", 0.0, 0.0, 0.4363], ["N", 0.1667, 0.3333, 0.4363], ["N", 0.3333, 0.6667, 0.4363], ["N", 0.3333, 0.1667, 0.4363], ["N", 0.5, 0.5, 0.4363], ["N", 0.6667, 0.8333, 0.4363], ["N", 0.5, 0.0, 0.4363], ["N", 0.6667, 0.3333, 0.4363], ["N", 0.8333, 0.6667, 0.4363], ["N", 0.8333, 0.1667, 0.4363], ["Ga", 0.0, 0.5, 0.3928], ["Ga", 0.1667, 0.8333, 0.3928], ["Ga", 0.0, 0.0, 0.3928], ["Ga", 0.1667, 0.3333, 0.3928], ["Ga", 0.3333, 0.6667, 0.3928], ["Ga", 0.3333, 0.1667, 0.3928], ["Ga", 0.5, 0.5, 0.3928], ["Ga", 0.6667, 0.8333, 0.3928], ["Ga", 0.5, 0.0, 0.3928], ["Ga", 0.6667, 0.3333, 0.3928], ["Ga", 0.8333, 0.6667, 0.3928], ["Ga", 0.8333, 0.1667, 0.3928], ["N", 0.1667, 0.6667, 0.3786], ["N", 0.3333, 1.0, 0.3786], ["N", 0.1667, 0.1667, 0.3786], ["N", 0.3333, 0.5, 0.3786], ["N", 0.5, 0.8333, 0.3786], ["N", 0.5, 0.3333, 0.3786], ["N", 0.6667, 0.6667, 0.3786], ["N", 0.8333, 1.0, 0.3786], ["N", 0.6667, 0.1667, 0.3786], ["N", 0.8333, 0.5, 0.3786], ["N", 0.0, 0.8333, 0.3786], ["N", 1.0, 0.3333, 0.3786], ["H", 0.3333, 1.0, 0.3559], ["H", 0.1667, 0.1667, 0.3559], ["H", 0.3333, 0.5, 0.3559], ["H", 0.5, 0.8333, 0.3559], ["H", 0.6667, 0.6667, 0.3559], ["H", 0.6667, 0.1667, 0.3559], ["H", 0.8333, 0.5, 0.3559], ["H", 0.0, 0.8333, 0.3559], ["H", 1.0, 0.3333, 0.3559], ["Ga", 0.0013, 0.499, 0.0003], ["Ga", 0.171, 0.8409, 0.0017], ["Ga", 0.0034, 0.0014, 0.999], ["Ga", 0.17, 0.334, 0.9992], ["Ga", 0.3315, 0.6653, 0.9997], ["Ga", 0.3386, 0.1685, 0.0002], ["Ga", 0.5028, 0.5003, 0.0021], ["Ga", 0.6735, 0.831, 0.0008], ["Ga", 0.5044, 0.996, 0.9999], ["Ga", 0.6686, 0.3306, 0.003], ["Ga", 0.8412, 0.6638, 0.0005], ["Ga", 0.8382, 0.1651, 0.9987], ["N", 0.166, 0.6695, 0.014], ["N", 0.3408, 0.0039, 0.0146], ["N", 0.1704, 0.1674, 0.0137], ["N", 0.3336, 0.5, 0.0144], ["N", 0.5028, 0.8284, 0.0143], ["N", 0.5023, 0.3326, 0.0151], ["N", 0.6727, 0.6631, 0.0146], ["N", 0.8385, 0.0008, 0.0142], ["N", 0.6719, 0.1635, 0.0142], ["N", 0.8362, 0.4968, 0.0157], ["N", 0.0027, 0.8366, 0.0146], ["N", 0.004, 0.3336, 0.0135], ["Ga", 0.1664, 0.6669, 0.0576], ["Ga", 0.3349, 0.0011, 0.0578], ["Ga", 0.1669, 0.1667, 0.0573], ["Ga", 0.3327, 0.5, 0.0577], ["Ga", 0.5003, 0.8325, 0.0575], ["Ga", 0.4999, 0.333, 0.0582], ["Ga", 0.6678, 0.6664, 0.0578], ["Ga", 0.8344, 0.0005, 0.0575], ["Ga", 0.6677, 0.1655, 0.0576], ["Ga", 0.8341, 0.5001, 0.0583], ["Ga", 1.0, 0.8342, 0.0578], ["Ga", 0.0004, 0.3331, 0.0572], ["N", 0.0, 0.5, 0.072], ["N", 0.1667, 0.8333, 0.072], ["N", 0.0, 0.0, 0.072], ["N", 0.1667, 0.3333, 0.072], ["N", 0.3333, 0.6667, 0.072], ["N", 0.3333, 0.1667, 0.072], ["N", 0.5, 0.5, 0.072], ["N", 0.6667, 0.8333, 0.072], ["N", 0.5, 0.0, 0.072], ["N", 0.6667, 0.3333, 0.072], ["N", 0.8333, 0.6667, 0.072], ["N", 0.8333, 0.1667, 0.072], ["Ga", 0.0, 0.5, 0.1155], ["Ga", 0.1667, 0.8333, 0.1155], ["Ga", 0.0, 0.0, 0.1155], ["Ga", 0.1667, 0.3333, 0.1155], ["Ga", 0.3333, 0.6667, 0.1155], ["Ga", 0.3333, 0.1667, 0.1155], ["Ga", 0.5, 0.5, 0.1155], ["Ga", 0.6667, 0.8333, 0.1155], ["Ga", 0.5, 0.0, 0.1155], ["Ga", 0.6667, 0.3333, 0.1155], ["Ga", 0.8333, 0.6667, 0.1155], ["Ga", 0.8333, 0.1667, 0.1155], ["N", 0.1667, 0.6667, 0.1297], ["N", 0.3333, 1.0, 0.1297], ["N", 0.1667, 0.1667, 0.1297], ["N", 0.3333, 0.5, 0.1297], ["N", 0.5, 0.8333, 0.1297], ["N", 0.5, 0.3333, 0.1297], ["N", 0.6667, 0.6667, 0.1297], ["N", 0.8333, 1.0, 0.1297], ["N", 0.6667, 0.1667, 0.1297], ["N", 0.8333, 0.5, 0.1297], ["N", 0.0, 0.8333, 0.1297], ["N", 1.0, 0.3333, 0.1297], ["Ga", 0.1667, 0.6667, 0.1732], ["Ga", 0.3333, 1.0, 0.1732], ["Ga", 0.1667, 0.1667, 0.1732], ["Ga", 0.3333, 0.5, 0.1732], ["Ga", 0.5, 0.8333, 0.1732], ["Ga", 0.5, 0.3333, 0.1732], ["Ga", 0.6667, 0.6667, 0.1732], ["Ga", 0.8333, 1.0, 0.1732], ["Ga", 0.6667, 0.1667, 0.1732], ["Ga", 0.8333, 0.5, 0.1732], ["Ga", 0.0, 0.8333, 0.1732], ["Ga", 1.0, 0.3333, 0.1732], ["N", 0.0, 0.5, 0.1874], ["N", 0.1667, 0.8333, 0.1874], ["N", 0.0, 0.0, 0.1874], ["N", 0.1667, 0.3333, 0.1874], ["N", 0.3333, 0.6667, 0.1874], ["N", 0.3333, 0.1667, 0.1874], ["N", 0.5, 0.5, 0.1874], ["N", 0.6667, 0.8333, 0.1874], ["N", 0.5, 0.0, 0.1874], ["N", 0.6667, 0.3333, 0.1874], ["N", 0.8333, 0.6667, 0.1874], ["N", 0.8333, 0.1667, 0.1874], ["Ga", 0.0, 0.5, 0.231], ["Ga", 0.1667, 0.8333, 0.231], ["Ga", 0.0, 0.0, 0.231], ["Ga", 0.1667, 0.3333, 0.231], ["Ga", 0.3333, 0.6667, 0.231], ["Ga", 0.3333, 0.1667, 0.231], ["Ga", 0.5, 0.5, 0.231], ["Ga", 0.6667, 0.8333, 0.231], ["Ga", 0.5, 0.0, 0.231], ["Ga", 0.6667, 0.3333, 0.231], ["Ga", 0.8333, 0.6667, 0.231], ["Ga", 0.8333, 0.1667, 0.231], ["N", 0.1667, 0.6667, 0.2452], ["N", 0.3333, 1.0, 0.2452], ["N", 0.1667, 0.1667, 0.2452], ["N", 0.3333, 0.5, 0.2452], ["N", 0.5, 0.8333, 0.2452], ["N", 0.5, 0.3333, 0.2452], ["N", 0.6667, 0.6667, 0.2452], ["N", 0.8333, 1.0, 0.2452], ["N", 0.6667, 0.1667, 0.2452], ["N", 0.8333, 0.5, 0.2452], ["N", 0.0, 0.8333, 0.2452], ["N", 1.0, 0.3333, 0.2452], ["H", 0.3333, 1.0, 0.2679], ["H", 0.1667, 0.1667, 0.2679], ["H", 0.3333, 0.5, 0.2679], ["H", 0.5, 0.8333, 0.2679], ["H", 0.6667, 0.6667, 0.2679], ["H", 0.6667, 0.1667, 0.2679], ["H", 0.8333, 0.5, 0.2679], ["H", 0.0, 0.8333, 0.2679], ["H", 1.0, 0.3333, 0.2679], ["O", 0.3434, 0.1789, 0.9579], ["O", 0.3754, 0.4848, 0.9048], ["O", 0.8019, 0.6731, 0.8761], ["Sm", 0.515, 0.8496, 0.6951], ["Ta", 0.6695, 0.6478, 0.6821], ["Ta", 0.1645, 0.6734, 0.6915], ["O", 0.382, 0.2663, 0.8082], ["O", 0.3214, 0.9315, 0.845], ["Sm", 0.4647, 0.585, 0.8209], ["Sm", 0.7971, 0.2103, 0.8665], ["Ta", 0.656, 0.2232, 0.687], ["O", 0.6009, 0.5342, 0.7155], ["O", 0.6773, 0.3295, 0.9621], ["O", 0.9937, 0.7445, 0.8336], ["O", 0.3265, 0.6928, 0.6658], ["O", 0.7702, 0.3093, 0.9104], ["O", 0.5443, 0.4717, 0.8532], ["O", 0.0376, 0.5142, 0.6649], ["O", 0.7059, 0.5342, 0.9225], ["Ta", 0.8802, 0.4859, 0.7526], ["Ta", 0.4453, 0.8962, 0.8665], ["O", 0.1891, 0.1232, 0.8546], ["O", 0.6513, 0.3462, 0.6596], ["Sm", 0.6995, 0.7267, 0.7576], ["Sm", 0.1917, 0.731, 0.8136], ["Sm", 0.0097, 0.339, 0.698], ["O", 0.8053, 0.1996, 0.6655], ["O", 0.4758, 0.3259, 0.9063], ["O", 0.703, 0.322, 0.7651], ["O", 0.0202, 0.0079, 0.957], ["O", 0.6157, 0.7139, 0.9013], ["O", 0.3243, 0.7509, 0.8973], ["Ta", 0.9943, 0.1643, 0.9293], ["Ta", 0.8249, 0.462, 0.9367], ["Sm", 0.1583, 0.7007, 0.9323], ["O", 0.1646, 0.3234, 0.6665], ["O", 0.3276, 0.0977, 0.7547], ["O", 0.7063, 0.9409, 0.7721], ["Ta", 0.9884, 0.3448, 0.7988], ["O", 0.1757, 0.3187, 0.9573], ["Sm", 0.9852, 0.9169, 0.8581], ["O", 0.6905, 0.8167, 0.9611], ["O", 0.8825, 0.6566, 0.9611], ["O", 0.4886, 0.7039, 0.7341], ["O", 0.1445, 0.8165, 0.7716], ["O", 0.508, 0.0339, 0.6645], ["O", 0.2717, 0.3973, 0.8403], ["Ta", 0.9448, 0.9759, 0.7082], ["O", 0.158, 0.8153, 0.6674], ["O", 0.982, 0.5185, 0.7915], ["O", 0.0106, 0.3505, 0.8402], ["Ta", 0.2037, 0.2212, 0.8188], ["O", 0.7569, 0.8136, 0.7093], ["O", 0.9906, 0.4932, 0.9586], ["O", 0.2146, 0.5346, 0.7167], ["O", 0.1885, 0.8821, 0.9606], ["O", 0.3099, 0.1496, 0.6631], ["O", 0.3319, 0.0324, 0.9062], ["O", 0.619, 0.9651, 0.84], ["Sm", 0.5106, 0.7979, 0.9337], ["O", 0.1104, 0.0334, 0.7996], ["O", 0.8112, 0.1815, 0.8028], ["O", 0.5876, 0.06, 0.7164], ["O", 0.698, 0.7722, 0.8145], ["Ta", 0.1895, 0.0135, 0.9312], ["Sm", 0.1914, 0.4859, 0.8742], ["O", 0.8928, 0.0103, 0.9046], ["O", 0.9386, 0.8999, 0.7503], ["O", 0.634, 0.7891, 0.6619], ["Ta", 0.3345, 0.5416, 0.749], ["Ta", 0.744, 0.9597, 0.8136], ["O", 0.4724, 0.476, 0.9617], ["O", 0.3112, 0.3648, 0.7366], ["O", 0.135, 0.0261, 0.7171], ["O", 0.0138, 0.598, 0.7211], ["Sm", 0.8299, 0.7893, 0.929], ["O", 0.9092, 0.1157, 0.7183], ["O", 0.0178, 0.3027, 0.9019], ["O", 0.8196, 0.6541, 0.6636], ["O", 0.273, 0.5806, 0.7855], ["O", 0.508, 0.248, 0.7086], ["O", 0.3887, 0.7239, 0.8427], ["O", 0.8018, 0.3405, 0.7135], ["O", 0.5118, 0.9831, 0.9599], ["Sm", 0.7474, 0.1447, 0.7515], ["O", 0.8707, 0.162, 0.9582], ["O", 0.5609, 0.1298, 0.8678], ["O", 0.579, 0.9698, 0.9006], ["O", 0.3072, 0.8172, 0.7148], ["Sm", 0.33, 0.0236, 0.7009], ["O", 0.1804, 0.1753, 0.915], ["Ta", 0.59, 0.539, 0.8917], ["Sm", 0.4266, 0.2114, 0.8595], ["Sm", 0.5519, 0.1442, 0.9259], ["O", 0.1134, 0.2798, 0.7898], ["O", 0.9592, 0.578, 0.9043], ["Sm", 0.3597, 0.3398, 0.6887], ["O", 0.0537, 0.8727, 0.9066], ["O", 0.097, 0.6068, 0.8558], ["O", 0.5068, 0.515, 0.66], ["O", 0.4925, 0.534, 0.7747], ["O", 0.9674, 0.9859, 0.667], ["O", 0.9096, 0.0478, 0.8356], ["O", 0.3082, 0.6654, 0.9595], ["Sm", 0.5004, 0.3301, 0.7575], ["Ta", 0.1353, 0.9704, 0.7627], ["O", 0.9627, 0.3435, 0.754], ["Ta", 0.9171, 0.5912, 0.8616], ["Ta", 0.3459, 0.3496, 0.935], ["O", 0.794, 0.4121, 0.8507], ["O", 0.8018, 0.5938, 0.7599]]}, "definitions": "The barrier for holes is the channel's valence edge less the insulator's, and that for electrons is the insulator's conduction edge less the channel's. By our own rule, the glass's valence edge passes over one filled level for every 20 anions, which in oxides usually puts it 0.2 to 0.7 eV under the highest, and with nitrogen can put it further. Its conduction edge passes over up to as many empty levels that are spread over fewer than ten atoms.", "notes_on_the_results": {"known_limit": "Against 12 measured cases on GaN and SiC, ten of this method's conduction edges were within about 0.8 eV, as often high as low. MgO's was about 3 eV too low, and that of an oxide of Al and Ti 1.5 eV too high. So a change in the barrier for electrons between insulators was no better than predicting none. Where our DFT code holds a lanthanide's 4f shell in the core, it uses pslibrary's PAW files with an added f projector. That projector was set by agreement with VASP, so a repeat in VASP isn't wholly independent. "}, "run_times": ["r²SCAN and HSE06 on the channel's crystal in our DFT code (4 atoms): 11 s on 16 vCPUs (Intel Xeon).", "melt, quench and vibrations of the glass with PET-MAD, 6 runs (96 atoms): 1,898 to 2,671 s each on 4 vCPUs (AMD EPYC, Intel Xeon).", "r²SCAN relaxation of the glass in our DFT code, 6 runs (96 atoms): 141 to 667 s each on 16 vCPUs (AMD EPYC, Intel Xeon).", "levels of the glass in our DFT code, once with HSE06 and twice with dielectric-dependent PBE0, 6 runs (96 atoms): 195 to 432 s each on 16 vCPUs (AMD EPYC, Intel Xeon).", "melt and quench of the insulator on the channel with PET-MAD, 10 runs (279 atoms): 646 to 1,479 s each on 16 vCPUs (AMD EPYC, Intel Xeon).", "r²SCAN relaxation of the stack in our DFT code, 10 runs (369 atoms): 610 to 1,834 s each on 16 vCPUs (AMD EPYC, Intel Xeon)."]}